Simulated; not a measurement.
{"formula": "SrPdGe", "space_group": "P-6m2", "property": "band gap", "method": {"name": "HSE06, without phonons or spin–orbit coupling", "program": "dft", "known_error": "In our tests HSE06 closed several narrow gaps, of up to 0.3 eV, and an optical one of 0.75 eV. A zero can also be false where the real crystal has a lower symmetry."}, "values": {"band_gap_eV": 0.0}, "structure": {"cell": {"a": 4.301, "c": 4.536}, "sites": [["Sr", "1a", 0, 0, 0], ["Pd", "1d", "1/3", "2/3", 0.5], ["Ge", "1f", "2/3", "1/3", 0.5]], "relaxed_in": "r²SCAN", "starting_structure": "a calculated one from the Alexandria database"}, "ground_state": {"method": "r²SCAN", "program": "dft", "energy_above_hull_meV_per_atom": 65, "band_gap_eV": 0.0, "magnetic_order": "none"}, "notes_on_the_results": {"notes": ["The remaining notes are on the crystal's structure and ground state.", "The crystal lies 65 meV per atom above another structure of this formula, one from Alexandria in space group P2_1/c."]}, "run_times": {"this_property": ["HSE06 single point with band energies (3 atoms, 294 k-points, bands at 6 k-points): 11 s on 16 vCPUs (AMD EPYC)."]}}